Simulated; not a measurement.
{"material": "Sn(100) on Si-ended CoSi(111) (FeSi structure)", "family": "metal films on silicides and a germanide", "design": {"metal": "Sn(100)", "substrate": "CoSi(111):Si"}, "interface": "Sn(100) on Si-ended CoSi(111) (FeSi structure)", "metal_structure": "β-tin", "model": "A clean film on a clean face, at 0 K. It is strained to a common cell with at least six of its atoms to a layer, and never to a smaller one or a multiple of that, even where the two lattices match, so it usually meets the face at many different sites. The work of adhesion is the work to part them, or twice the metal's surface energy if that is less. The contact angle follows from it by the Young–Dupré equation.", "method": "r²SCAN+rVV10 with PAW at 450 eV, in the DFT code. The learned potential PET-MAD searched for the face's reconstruction and the film's placing, and DFT relaxed the lowest that it found, with the ceramic's lower half held and the film's outer layers rigid. There is no dipole correction. Each material's crystal and surface energy, and an insulator's band edges, were calculated once beforehand, and aren't among this design's timed runs.", "check_against_measurements": {"summary": "No measurement of wetting was found for these crystals, so the values are unchecked. On insulating oxides and halides, the same method's changes were 0.73 J/m² off, against 0.84 for predicting none.", "properties": {}}, "warnings": ["This face's ending names its highest atoms, or an ionic crystal's highest cation, which needn't make up its whole outer plane."], "caution": "Some of these results are doubtful; see the notes after them.", "work_of_adhesion_J_per_m2": 1.19, "work_to_part_J_per_m2": 2.13, "work_to_part_before_sides_relax_J_per_m2": 2.67, "work_to_part_by_PET_MAD_J_per_m2": 1.71, "given_back_as_sides_relax_J_per_m2": {"film": 0.37, "ceramic": 0.17}, "contact_angle_degrees": 0, "metal_surface_energy_J_per_m2": 0.59, "ceramic_surface_energy_mean_of_both_faces_J_per_m2": 2.83, "first_layer_above_highest_ceramic_atom_angstrom": 1.66, "first_layer_to_nearest_ceramic_atom": {"Sn–Co": {"least_angstrom": 2.47, "mean_angstrom": 2.73, "film_atoms": 14, "film_atoms_near_the_least": 12, "near_means_within_angstrom": 0.35}, "Sn–Si": {"least_angstrom": 2.61, "mean_angstrom": 2.93, "film_atoms": 14, "film_atoms_near_the_least": 11, "near_means_within_angstrom": 0.35}}, "in_the_top_angstrom_of_a_cell_of_the_bare_face": "1 Si and 3 Co", "area_angstrom2": 132.7, "film_principal_strains": [0.0547, -0.0294], "angle_as_laid_between_film_shortest_in_plane_bond_and_face_shortest_repeat_degrees": 13.9, "k_mesh": [4, 1, 1], "crystals": ["CoSi is indexed in P213, with a = 4.376 Å, as DFT relaxed it. It started from the Crystallography Open Database's entry 1010036, which PET-MAD relaxed first."], "structure_relaxed_by_PET_MAD": {"cell_angstrom": [[6.188, 0.0, 0.0], [0.0, 21.436, 0.0], [0.0, 0.0, 31.301]], "elements": ["Co", "Co", "Co", "Co", "Si", "Si", "Si", "Si", "Si", "Si", "Si", "Si", "Si", "Si", "Si", "Si", "Co", "Co", "Co", "Co", "Co", "Co", "Co", "Co", "Co", "Co", "Co", "Co", "Si", "Si", "Si", "Si", "Co", "Co", "Co", "Co", "Si", "Si", "Si", "Si", "Si", "Si", "Si", "Si", "Si", "Si", "Si", "Si", "Co", "Co", "Co", "Co", "Co", "Co", "Co", "Co", "Co", "Co", "Co", "Co", "Si", "Si", "Si", "Si", "Co", "Co", "Co", "Co", "Si", "Si", "Si", "Si", "Si", "Si", "Si", "Si", "Si", "Si", "Si", "Si", "Co", "Co", "Co", "Co", "Co", "Co", "Co", "Co", "Co", "Co", "Co", "Co", "Si", "Si", "Si", "Si", "Co", "Co", "Co", "Co", "Si", "Si", "Si", "Si", "Si", "Si", "Si", "Si", "Si", "Si", "Si", "Si", "Co", "Co", "Co", "Co", "Co", "Co", "Co", "Co", "Co", "Co", "Co", "Co", "Si", "Si", "Si", "Si", "Sn", "Sn", "Sn", "Sn", "Sn", "Sn", "Sn", "Sn", "Sn", "Sn", "Sn", "Sn", "Sn", "Sn", "Sn", "Sn", "Sn", "Sn", "Sn", "Sn", "Sn", "Sn", "Sn", "Sn", "Sn", "Sn", "Sn", "Sn", "Sn", "Sn", "Sn", "Sn", "Sn", "Sn", "Sn", "Sn", "Sn", "Sn", "Sn", "Sn", "Sn", "Sn", "Sn", "Sn", "Sn", "Sn", "Sn", "Sn", "Sn", "Sn", "Sn", "Sn", "Sn", "Sn", "Sn", "Sn"], "positions_angstrom": [[6.187, 14.29, 5.5], [3.093, 19.649, 5.5], [6.187, 3.572, 5.5], [3.093, 8.931, 5.5], [3.705, 10.983, 5.999], [0.61, 16.342, 5.999], [3.705, 0.265, 5.999], [0.61, 5.624, 5.999], [4.104, 13.793, 5.998], [1.01, 19.152, 5.998], [4.104, 3.075, 5.998], [1.01, 8.434, 5.998], [1.471, 12.734, 5.998], [4.565, 18.093, 5.998], [1.471, 2.016, 5.998], [4.565, 7.375, 5.998], [5.493, 12.11, 6.777], [2.399, 17.47, 6.777], [5.493, 1.392, 6.777], [2.399, 6.751, 6.777], [2.234, 14.778, 6.777], [5.328, 20.137, 6.777], [2.234, 4.06, 6.777], [5.328, 9.419, 6.777], [4.648, 15.982, 6.778], [1.554, 21.34, 6.778], [4.648, 5.263, 6.778], [1.554, 10.622, 6.778], [6.188, 14.29, 7.635], [3.094, 19.649, 7.635], [6.188, 3.572, 7.635], [3.093, 8.931, 7.635], [3.094, 12.504, 7.872], [6.188, 17.863, 7.872], [3.094, 1.786, 7.872], [6.188, 7.145, 7.872], [3.674, 14.635, 8.521], [0.58, 19.994, 8.521], [3.674, 3.917, 8.521], [0.58, 9.276, 8.521], [0.957, 11.942, 8.521], [4.052, 17.3, 8.521], [0.957, 1.223, 8.521], [4.052, 6.582, 8.521], [4.649, 10.935, 8.521], [1.555, 16.294, 8.521], [4.649, 0.217, 8.521], [1.555, 5.576, 8.521], [5.541, 15.706, 9.318], [2.447, 21.065, 9.318], [5.541, 4.988, 9.318], [2.446, 10.347, 9.318], [5.286, 13.022, 9.318], [2.192, 18.381, 9.318], [5.286, 2.304, 9.318], [2.192, 7.663, 9.318], [1.549, 14.144, 9.318], [4.643, 19.503, 9.318], [1.549, 3.426, 9.318], [4.643, 8.785, 9.318], [3.094, 12.505, 10.128], [0.0, 17.864, 10.128], [3.094, 1.786, 10.128], [0.0, 7.146, 10.128], [0.0, 10.718, 10.363], [3.094, 16.077, 10.363], [0.0, 0.0, 10.363], [3.094, 5.359, 10.363], [0.578, 12.828, 11.079], [3.679, 18.183, 11.08], [0.582, 2.11, 11.062], [3.67, 7.473, 11.084], [0.978, 15.522, 11.081], [4.069, 20.875, 11.071], [0.974, 4.82, 11.079], [4.071, 10.163, 11.085], [4.631, 14.519, 11.08], [1.535, 19.872, 11.079], [4.634, 3.805, 11.063], [1.533, 9.16, 11.085], [2.43, 13.901, 11.835], [5.533, 19.262, 11.857], [2.435, 3.194, 11.818], [5.521, 8.543, 11.836], [2.211, 11.234, 11.826], [5.308, 16.589, 11.824], [2.198, 0.51, 11.834], [5.3, 5.882, 11.854], [4.633, 12.378, 11.83], [1.544, 17.735, 11.829], [4.642, 1.643, 11.825], [1.536, 7.017, 11.857], [0.003, 10.729, 12.665], [3.087, 16.061, 12.658], [0.004, -0.02, 12.676], [3.091, 5.392, 12.674], [0.001, 14.289, 12.829], [3.1, 19.641, 12.839], [-0.002, 3.586, 12.828], [3.084, 8.928, 12.838], [3.676, 11.074, 13.656], [0.577, 16.406, 13.666], [3.693, 0.274, 13.593], [0.581, 5.698, 13.684], [4.05, 13.734, 13.671], [0.979, 19.1, 13.678], [4.091, 3.09, 13.552], [0.961, 8.383, 13.697], [1.543, 12.733, 13.677], [4.638, 18.061, 13.672], [1.482, 1.997, 13.59], [4.629, 7.381, 13.694], [5.524, 12.178, 14.324], [2.433, 17.511, 14.292], [5.466, 1.461, 14.317], [2.426, 6.794, 14.388], [2.16, 14.788, 14.335], [5.284, 20.114, 14.386], [2.176, 4.023, 14.279], [5.25, 9.454, 14.294], [4.668, 15.9, 14.278], [1.592, 21.322, 14.368], [4.675, 5.234, 14.377], [1.59, 10.583, 14.306], [-0.001, 14.288, 15.143], [3.087, 19.593, 15.144], [0.017, 3.568, 15.151], [3.125, 9.003, 15.133], [9.399, 1.835, 15.936], [8.979, 4.97, 16.473], [7.965, 7.647, 16.977], [8.091, 11.139, 16.775], [8.397, 14.17, 16.894], [8.031, 17.467, 16.739], [8.744, 20.715, 17.534], [6.658, 3.006, 17.877], [5.504, 5.83, 16.875], [5.416, 9.26, 16.832], [4.929, 12.336, 16.836], [4.708, 15.916, 16.824], [5.376, 18.895, 16.799], [6.143, 21.72, 16.427], [5.095, 0.758, 19.923], [4.885, 3.917, 20.041], [5.2, 6.932, 19.924], [5.014, 9.991, 19.842], [5.087, 13.062, 19.804], [5.11, 16.109, 19.84], [4.917, 19.185, 19.816], [8.222, 1.239, 20.069], [8.213, 4.449, 19.977], [8.323, 7.436, 19.903], [8.118, 10.462, 19.762], [8.16, 13.484, 19.947], [8.196, 16.497, 19.665], [7.967, 19.432, 20.151], [8.158, 2.261, 22.868], [8.158, 5.323, 22.868], [8.158, 8.385, 22.868], [8.158, 11.448, 22.868], [8.158, 14.51, 22.868], [8.158, 17.572, 22.868], [8.158, 20.635, 22.868], [5.064, 3.026, 22.868], [5.064, 6.089, 22.868], [5.064, 9.151, 22.868], [5.064, 12.213, 22.868], [5.064, 15.276, 22.868], [5.064, 18.338, 22.868], [5.064, 21.4, 22.868], [5.064, 0.73, 25.802], [5.064, 3.792, 25.802], [5.064, 6.854, 25.802], [5.064, 9.916, 25.802], [5.064, 12.979, 25.802], [5.064, 16.041, 25.802], [5.064, 19.104, 25.802], [8.158, 1.495, 25.802], [8.158, 4.557, 25.802], [8.158, 7.62, 25.802], [8.158, 10.682, 25.802], [8.158, 13.744, 25.802], [8.158, 16.807, 25.802], [8.158, 19.869, 25.802]]}, "structure_relaxed_by_DFT": {"cell_angstrom": [[6.188, 0.0, 0.0], [0.0, 21.436, 0.0], [0.0, 0.0, 31.301]], "elements": ["Co", "Co", "Co", "Co", "Si", "Si", "Si", "Si", "Si", "Si", "Si", "Si", "Si", "Si", "Si", "Si", "Co", "Co", "Co", "Co", "Co", "Co", "Co", "Co", "Co", "Co", "Co", "Co", "Si", "Si", "Si", "Si", "Co", "Co", "Co", "Co", "Si", "Si", "Si", "Si", "Si", "Si", "Si", "Si", "Si", "Si", "Si", "Si", "Co", "Co", "Co", "Co", "Co", "Co", "Co", "Co", "Co", "Co", "Co", "Co", "Si", "Si", "Si", "Si", "Co", "Co", "Co", "Co", "Si", "Si", "Si", "Si", "Si", "Si", "Si", "Si", "Si", "Si", "Si", "Si", "Co", "Co", "Co", "Co", "Co", "Co", "Co", "Co", "Co", "Co", "Co", "Co", "Si", "Si", "Si", "Si", "Co", "Co", "Co", "Co", "Si", "Si", "Si", "Si", "Si", "Si", "Si", "Si", "Si", "Si", "Si", "Si", "Co", "Co", "Co", "Co", "Co", "Co", "Co", "Co", "Co", "Co", "Co", "Co", "Si", "Si", "Si", "Si", "Sn", "Sn", "Sn", "Sn", "Sn", "Sn", "Sn", "Sn", "Sn", "Sn", "Sn", "Sn", "Sn", "Sn", "Sn", "Sn", "Sn", "Sn", "Sn", "Sn", "Sn", "Sn", "Sn", "Sn", "Sn", "Sn", "Sn", "Sn", "Sn", "Sn", "Sn", "Sn", "Sn", "Sn", "Sn", "Sn", "Sn", "Sn", "Sn", "Sn", "Sn", "Sn", "Sn", "Sn", "Sn", "Sn", "Sn", "Sn", "Sn", "Sn", "Sn", "Sn", "Sn", "Sn", "Sn", "Sn"], "positions_angstrom": [[6.187, 14.29, 5.5], [3.093, 19.649, 5.5], [6.187, 3.572, 5.5], [3.093, 8.931, 5.5], [3.705, 10.983, 5.999], [0.61, 16.342, 5.999], [3.705, 0.265, 5.999], [0.61, 5.624, 5.999], [4.104, 13.793, 5.998], [1.01, 19.152, 5.998], [4.104, 3.075, 5.998], [1.01, 8.434, 5.998], [1.471, 12.734, 5.998], [4.565, 18.093, 5.998], [1.471, 2.016, 5.998], [4.565, 7.375, 5.998], [5.493, 12.11, 6.777], [2.399, 17.47, 6.777], [5.493, 1.392, 6.777], [2.399, 6.751, 6.777], [2.234, 14.778, 6.777], [5.328, 20.137, 6.777], [2.234, 4.06, 6.777], [5.328, 9.419, 6.777], [4.648, 15.982, 6.778], [1.554, 21.34, 6.778], [4.648, 5.263, 6.778], [1.554, 10.622, 6.778], [6.188, 14.29, 7.635], [3.094, 19.649, 7.635], [6.188, 3.572, 7.635], [3.093, 8.931, 7.635], [3.094, 12.504, 7.872], [6.188, 17.863, 7.872], [3.094, 1.786, 7.872], [6.188, 7.145, 7.872], [3.674, 14.635, 8.521], [0.58, 19.994, 8.521], [3.674, 3.917, 8.521], [0.58, 9.276, 8.521], [0.957, 11.942, 8.521], [4.052, 17.3, 8.521], [0.957, 1.223, 8.521], [4.052, 6.582, 8.521], [4.649, 10.935, 8.521], [1.555, 16.294, 8.521], [4.649, 0.217, 8.521], [1.555, 5.576, 8.521], [5.541, 15.706, 9.318], [2.447, 21.065, 9.318], [5.541, 4.988, 9.318], [2.446, 10.347, 9.318], [5.286, 13.022, 9.318], [2.192, 18.381, 9.318], [5.286, 2.304, 9.318], [2.192, 7.663, 9.318], [1.549, 14.144, 9.318], [4.643, 19.503, 9.318], [1.549, 3.426, 9.318], [4.643, 8.785, 9.318], [3.094, 12.505, 10.128], [0.0, 17.864, 10.128], [3.094, 1.786, 10.128], [0.0, 7.146, 10.128], [0.0, 10.718, 10.363], [3.094, 16.077, 10.363], [0.0, 0.0, 10.363], [3.094, 5.359, 10.363], [0.58, 12.826, 11.075], [3.686, 18.182, 11.074], [0.581, 2.103, 11.065], [3.669, 7.47, 11.082], [0.98, 15.522, 11.074], [4.067, 20.879, 11.07], [0.973, 4.822, 11.074], [4.07, 10.167, 11.081], [4.627, 14.515, 11.077], [1.53, 19.874, 11.077], [4.628, 3.802, 11.057], [1.53, 9.159, 11.079], [2.439, 13.897, 11.849], [5.545, 19.269, 11.875], [2.439, 3.196, 11.825], [5.529, 8.546, 11.832], [2.204, 11.237, 11.838], [5.304, 16.589, 11.822], [2.184, 0.511, 11.861], [5.291, 5.886, 11.867], [4.63, 12.37, 11.839], [1.544, 17.728, 11.826], [4.64, 1.632, 11.835], [1.535, 7.011, 11.862], [0.004, 10.735, 12.646], [3.09, 16.051, 12.639], [-0.002, -0.025, 12.692], [3.091, 5.392, 12.665], [0.005, 14.286, 12.832], [3.098, 19.628, 12.835], [-0.009, 3.586, 12.818], [3.078, 8.932, 12.848], [3.672, 11.067, 13.644], [0.585, 16.395, 13.643], [3.688, 0.244, 13.595], [0.587, 5.691, 13.668], [4.059, 13.728, 13.66], [0.991, 19.097, 13.669], [4.091, 3.107, 13.55], [0.971, 8.388, 13.672], [1.54, 12.738, 13.677], [4.645, 18.047, 13.648], [1.453, 1.989, 13.588], [4.615, 7.382, 13.668], [5.527, 12.155, 14.34], [2.445, 17.488, 14.277], [5.434, 1.454, 14.325], [2.425, 6.783, 14.396], [2.179, 14.798, 14.361], [5.3, 20.084, 14.441], [2.174, 4.027, 14.273], [5.26, 9.448, 14.266], [4.666, 15.895, 14.268], [1.573, 21.325, 14.436], [4.671, 5.254, 14.414], [1.569, 10.593, 14.328], [0.008, 14.286, 15.131], [3.113, 19.537, 15.121], [0.018, 3.574, 15.131], [3.153, 9.016, 15.139], [9.347, 1.848, 15.919], [9.013, 4.964, 16.46], [7.982, 7.647, 16.946], [8.219, 11.142, 16.786], [8.464, 14.108, 16.866], [8.106, 17.403, 16.716], [8.574, 20.697, 17.342], [6.719, 3.011, 17.755], [5.551, 5.895, 16.828], [5.604, 9.461, 16.718], [4.944, 12.449, 16.843], [4.707, 15.882, 16.816], [5.504, 18.764, 16.788], [5.968, 21.715, 16.458], [5.142, 0.736, 19.716], [4.903, 3.882, 19.873], [5.224, 6.916, 19.791], [5.124, 9.974, 19.69], [5.152, 13.056, 19.74], [5.225, 16.085, 19.748], [4.845, 19.148, 19.692], [8.281, 1.189, 19.947], [8.206, 4.404, 19.911], [8.334, 7.404, 19.809], [8.233, 10.454, 19.705], [8.202, 13.492, 19.808], [8.299, 16.532, 19.63], [7.89, 19.472, 20.018], [8.176, 2.284, 22.707], [8.176, 5.347, 22.707], [8.176, 8.409, 22.707], [8.176, 11.471, 22.707], [8.176, 14.534, 22.707], [8.176, 17.596, 22.707], [8.176, 20.658, 22.707], [5.082, 3.05, 22.707], [5.082, 6.112, 22.707], [5.082, 9.175, 22.707], [5.082, 12.237, 22.707], [5.082, 15.299, 22.707], [5.082, 18.362, 22.707], [5.082, 21.424, 22.707], [5.082, 0.753, 25.641], [5.082, 3.816, 25.641], [5.082, 6.878, 25.641], [5.082, 9.94, 25.641], [5.082, 13.002, 25.641], [5.082, 16.065, 25.641], [5.082, 19.127, 25.641], [8.176, 1.519, 25.641], [8.176, 4.581, 25.641], [8.176, 7.644, 25.641], [8.176, 10.706, 25.641], [8.176, 13.768, 25.641], [8.176, 16.83, 25.641], [8.176, 19.893, 25.641]]}, "work_of_adhesion_is_capped": "The calculated work to part is larger than the metal's own work of cohesion, so the work of adhesion is the latter. The work to part is the interface's, and a margin of under about 0.1 J/m² doesn't settle which would break first.", "notes_on_the_results": {"warnings": ["The first layer's atoms have moved sideways against one another by 0.7 Å in rms, so that layer has turned or rearranged under the rest of the film, and the results are for that structure. In PET-MAD this placing takes 1.71 J/m² to part, against a median of 1.67 for all 16.", "The first layer has been pulled out of shape. For 1 of its 14 Sn, the nearest atom of the film's other layers is 4.22 Å away, against 3.03 Å as it was laid. Parting the film just behind that layer wasn't calculated."]}, "run_times": ["search of a film's placings with PET-MAD (184 atoms): 314 s on 16 vCPUs (AMD EPYC).", "r²SCAN+rVV10 relaxation of a slab, 6 runs (56 to 184 atoms): 60 to 645 s each on 16 vCPUs (AMD EPYC, Intel Xeon)."]}